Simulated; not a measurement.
{"formula": "V4OF11", "space_group": "P1", "property": "magnetic ground state among collinear orders", "method": {"name": "r²SCAN+U (U = 1 eV on V)", "program": "dft", "known_error": "On oxides and halides with a U in our tests, it told rightly whether a magnet has a net moment or is an antiferromagnet in 158 of 184, missed measured ordered moments by 0.3 μB on average, and gave an order to 10 of 11 that really have none. Its competing phases and elements may have used any of our builds. Put on one zero, their energies agreed within 0.13 meV per atom in nine of ten, but about one magnetic run in fifty ended in another state."}, "notes": ["The moments are spins alone, and a site's is that within a sphere whose radius is about 0.4 of its atom's shortest bond.", "A label such as V1 counts that element's sites, in the structure's order.", "In our tests on five chlorides and bromides, the gap in r²SCAN with a U was up to 1.5 eV too narrow. We have tested no fluoride, whose gap may be several eV too narrow."], "caution": "Some of these results are doubtful; see the notes after them.", "structure": {"cell": {"a": 5.121, "b": 5.347, "c": 16.905, "alpha": 88.57, "beta": 81.6, "gamma": 61.37}, "sites": [["V", "1a", 0, 0, 0], ["V", "1a", -0.0014, 0.5124, 0.5009], ["V", "1a", 0.2483, 0.3703, 0.1281], ["V", "1a", 0.2541, 0.8864, 0.6265], ["V", "1a", 0.4743, 0.782, 0.2471], ["V", "1a", 0.5068, 0.263, 0.7518], ["V", "1a", 0.7435, 0.1385, 0.3754], ["V", "1a", 0.7467, 0.6182, 0.8676], ["O", "1a", 0.2951, 0.0506, 0.1922], ["O", "1a", 0.6813, 0.4722, 0.7937], ["F", "1a", 0.1786, 0.2213, 0.0376], ["F", "1a", 0.184, 0.4218, 0.8409], ["F", "1a", 0.1861, 0.7192, 0.5372], ["F", "1a", 0.1871, 0.9127, 0.343], ["F", "1a", 0.2276, 0.6958, 0.0641], ["F", "1a", 0.2664, 0.5726, 0.6894], ["F", "1a", 0.2465, 0.187, 0.5632], ["F", "1a", 0.3019, 0.361, 0.4093], ["F", "1a", 0.3202, 0.5351, 0.2171], ["F", "1a", 0.3242, 0.8549, 0.9104], ["F", "1a", 0.312, 0.0469, 0.7171], ["F", "1a", 0.6732, 0.1673, 0.09], ["F", "1a", 0.6944, 0.6595, 0.5932], ["F", "1a", 0.6956, 0.9514, 0.2875], ["F", "1a", 0.7239, 0.4447, 0.3112], ["F", "1a", 0.7487, 0.8406, 0.4412], ["F", "1a", 0.7387, 0.9461, 0.8129], ["F", "1a", 0.7638, 0.3276, 0.9411], ["F", "1a", 0.8111, 0.0993, 0.6613], ["F", "1a", 0.8115, 0.3049, 0.4653], ["F", "1a", 0.8224, 0.7883, 0.9602], ["F", "1a", 0.8249, 0.5805, 0.1635]], "relaxed_in": "r²SCAN+U (U = 1 eV on V)", "starting_structure": "a calculated one from the Materials Project"}, "values": {"magnetic_order": "ferromagnetic", "kind_of_order_is_decided_in_this_method": false, "net_moment_μB_per_formula_unit": 7.0, "magnetisation_T": 0.41, "site_moments_μB": {"V1": 1.53, "V2": 1.53, "V3": 1.44, "V4": 1.53, "V5": 0.89, "V6": 1.45, "V7": 1.53, "V8": 0.89, "O1": -0.19, "O2": -0.18, "F4": 0.03}, "list_of_orders": [{"order": "spins opposed in none of the V6–V8 pairs at 3.47 Å, none of the V3–V5 pairs at 3.49 Å, all of the V5–V7 pairs at 3.65 Å, none of the V2–V7 pairs at 3.70 Å, none of the V1–V3 pairs at 3.70 Å and none of the V1–V8 pairs at 3.75 Å", "energy_meV_per_magnetic_atom": -0.1}, {"order": "parallel spins", "energy_meV_per_magnetic_atom": 0}, {"order": "spins opposed in none of the V6–V8 pairs at 3.47 Å, none of the V3–V5 pairs at 3.49 Å, all of the V5–V7 pairs at 3.65 Å, none of the V2–V7 pairs at 3.70 Å, none of the V1–V3 pairs at 3.70 Å and all of the V1–V8 pairs at 3.75 Å", "energy_meV_per_magnetic_atom": 0.7}, {"order": "spins opposed in all of the V6–V8 pairs at 3.47 Å, all of the V3–V5 pairs at 3.49 Å, all of the V5–V7 pairs at 3.65 Å, all of the V2–V7 pairs at 3.70 Å, all of the V1–V3 pairs at 3.70 Å and all of the V1–V8 pairs at 3.75 Å", "energy_meV_per_magnetic_atom": 32}]}, "ground_state": {"method": "r²SCAN+U", "program": "dft", "energy_above_hull_meV_per_atom": 0}, "notes_on_the_results": {"notes": ["By their coarse meshes of k-points, the list's energies can be several meV off.", "The magnetic order is undecided, since the lowest states are too close to rank with confidence. One of them has opposed spins and no net moment, and the values are for another. The pairs that O or F bridges at over 140° are V–O–V at 3.48 Å (152 to 155°); and V–F–V at 3.71 Å (142 to 152°) and 3.80 Å (148 to 149°).", "This is the lowest state found from 49 collinear starts. The list's distances and energies, per V, are from rougher runs with fewer k-points, on the structure relaxed from parallel spins. The differences below zero are too small for those runs to tell, and the lowest had no final run. In the rougher runs, an opposed order at +2.4 meV per V has a gap in r²SCAN+U that is 0.58 eV wider than parallel spins'. The list leaves out further states, from +0.8 up.", "The electrons with a U may settle in several states, and this is the lowest that a search found in this cell."]}}